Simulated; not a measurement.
{"formula": "BaRhZn3", "space_group": "C2/m", "property": "relaxed structure and formation energy", "method": {"name": "r²SCAN", "program": "dft", "known_error": "On alloys and other crystals with few anions or none in our tests, it missed measured formation enthalpies by 0.05 eV per atom and volumes by 1.5% on average. Its competing phases and elements may have used any of our builds. Put on one zero, their energies agreed within 0.13 meV per atom in nine of ten, but about one magnetic run in fifty ended in another state."}, "notes": ["A learned potential took the relaxation's first steps, and DFT finished it. No distortion of lower symmetry was looked for, except any that an order of spins or orbitals brings, so the crystal may be unstable against one.", "The hull is built from a list of measured and predicted phases of these elements, in the same method. Most of those were relaxed by a learned potential and then loosely by DFT, which in a few left the potential's cell as it was.", "In our tests the cohesive energies of 22 transition metals missed by 0.4 eV per atom on average, and a compound carries its elements' errors in proportion.", "The states at the Fermi level are averaged over about 0.1 eV.", "A label such as Zn1 counts that element's sites, in the structure's order.", "The formation energy is relative to bcc Ba, fcc Rh and hcp Zn."], "caution": "Some of these results are doubtful; see the notes after them.", "values": {"formation_energy_eV_per_atom": -0.341, "energy_above_hull_meV_per_atom": 57, "cohesive_energy_eV_per_atom": 2.72, "band_gap_eV": 0.0, "states_at_fermi_level_per_eV_per_atom": 0.51, "unenhanced_sommerfeld_coefficient_mJ_per_K2_per_mol_of_atoms": 1.19, "density_g_per_cm3": 6.64, "volume_Å3_per_atom": 21.83, "magnetic_order": "none", "dimensions_of_bonding": 3, "is_polar": false, "nearest_neighbours_Å": {"Rh–Zn": 2.46, "Zn–Zn": 2.54, "Ba–Zn": 3.19}, "neighbours": {"Ba": "13 Zn at 3.19 to 3.91 Å and 3 Rh (1 at 3.20 and 2 at 3.52 Å)", "Rh": "7 Zn at 2.46 to 2.67 Å and 3 Ba (1 at 3.20 and 2 at 3.52 Å)", "Zn1": "4 Zn at 2.56 Å, 2 Rh at 2.64 Å and 6 Ba (2 at 3.71 and 4 at 3.91 Å)", "Zn2": "2 Rh at 2.46 Å (180° apart), 2 Zn at 3.25 Å and 4 Ba at 3.34 Å", "Zn3": "6 Zn (3 at 2.54 to 2.57 and 3 at 3.25 to 3.43 Å), 3 Rh (2 at 2.57 and 1 at 2.63 Å) and 3 Ba (1 at 3.43 and 2 at 3.70 Å)", "Zn4": "4 Zn (1 at 2.54, 2 at 2.56 and 1 at 2.61 Å), 2 Rh at 2.67 Å and 4 Ba (1 at 3.19, 2 at 3.53 and 1 at 3.76 Å)"}, "lowest_mixture_of_other_formulas": [{"formula": "BaRhZn2", "space_group": "Cmcm", "share_of_atoms": 0.4, "formation_energy_eV_per_atom": -0.386, "structure_is_from": "Alexandria"}, {"formula": "BaZn5", "space_group": "Cmcm", "share_of_atoms": 0.3, "formation_energy_eV_per_atom": -0.26, "structure_is_from": "the Materials Project"}, {"formula": "BaRh2Zn3", "space_group": "Cmcm", "share_of_atoms": 0.3, "formation_energy_eV_per_atom": -0.432, "structure_is_from": "OQMD"}], "energy_above_that_mixture_meV_per_atom": 21}, "structure": {"cell": {"a": 11.531, "b": 4.404, "c": 9.295, "beta": 112.31}, "sites": [["Ba", "4i", 0.3433, 0, 0.2238], ["Rh", "4i", 0.0982, 0, 0.3069], ["Zn", "2a", 0, 0, 0], ["Zn", "2c", 0, 0, 0.5], ["Zn", "4i", 0.2978, 0, 0.5673], ["Zn", "4i", 0.413, 0, 0.8603]], "relaxed_in": "r²SCAN", "before_relaxation": {"source": "a calculated one from the Alexandria database", "space_group": "C2/m", "cell": {"a": 11.593, "b": 4.441, "c": 9.421, "beta": 111.8}, "sites": [["Ba", "4i", 0.3465, 0, 0.2209], ["Rh", "4i", 0.0988, 0, 0.3048], ["Zn", "2a", 0, 0, 0], ["Zn", "2c", 0, 0, 0.5], ["Zn", "4i", 0.2991, 0, 0.5657], ["Zn", "4i", 0.4066, 0, 0.8609]]}}, "notes_on_the_results": {"notes": ["The crystal lies 57 meV per atom above another structure of this formula, one from OQMD in space group Imma. That structure has a formation energy of −0.397 eV per atom and 22.4 Å³ per atom, and is listed with 10 atoms in its primitive cell. On its own mesh of k-points, that structure's gap is zero in r²SCAN.", "No lower state came from starting with parallel or opposed spins."]}, "run_times": {"relaxation_and_ground_state": ["The learned potential PET-MAD, first guess at the structure, which DFT may not use (10 atoms): 8 s on 4 vCPUs (Intel Xeon).", "r²SCAN single point, 4 runs (10 atoms): from 21 s (180 k-points, light settings) to 45 s (48 k-points, spin-polarised) on 4 vCPUs (Intel Xeon), summing to 1.9 min.", "r²SCAN single point, 9 runs: from 5 s (10 atoms, 180 k-points, spin-polarised, light settings) to 34 s (20 atoms, 98 k-points, spin-polarised, light settings) on 16 vCPUs, summing to 2.2 min.", "r²SCAN relaxation (10 atoms, 200 k-points, 7 steps): 18 s on 16 vCPUs (Intel Xeon).", "r²SCAN single point with band energies (10 atoms, 240 k-points, bands at 282 k-points): 11 s on 16 vCPUs (AMD EPYC).", "Together these used 51 vCPU-minutes."]}}